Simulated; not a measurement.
{"formula": "LiCeSn", "space_group": "P6_3mc", "property": "Bader charges", "method": {"name": "r²SCAN, with Bader's analysis of the density", "program": "our DFT code", "known_error": "In our tests on over 100 crystals, our DFT code's and VASP's mean charges of an element differed by 0.01 e in the median, and by about 0.3 e at most, in perchlorates, where our DFT code's match a calculation with all the electrons."}, "notes": ["A Bader charge is not an oxidation state: in a salt it's usually smaller, and in an alloy it also counts how the atoms share the space.", "Our own script averages the atoms' charges, and gives any maximum of the density on a bond between two like atoms of a non-metal or metalloid to those atoms.", "The values leave out spin–orbit coupling.", "The remaining notes are on the crystal's structure and ground state.", "r²SCAN leaves the 4f electron of trivalent Ce at the Fermi level, which can make an insulator a metal. A partly filled 4f shell has several states in r²SCAN, and a calculation can end in one that is up to 0.1 eV per atom above the lowest.", "r²SCAN can give a metal moments that are too large, or that the real one lacks, and can choose the wrong order."], "caution": "Some of these results are doubtful; see the notes after them.", "values": {"mean_charges_e": null}, "structure": {"cell": {"a": 9.588, "c": 7.892}, "sites": [["Li", "2b", "1/3", "2/3", 0], ["Li", "6c", 0.1669, 0.8331, 0.3728], ["Ce", "2a", 0, 0, 0.1667], ["Ce", "6c", 0.4876, 0.5124, 0.6705], ["Sn", "2b", "1/3", "2/3", 0.3991], ["Sn", "6c", 0.1667, 0.8333, 0.9404]], "relaxed_in": "r²SCAN", "starting_structure": "a calculated one from the Materials Project"}, "ground_state": {"method": "r²SCAN", "program": "our DFT code", "energy_above_hull_meV_per_atom": 0, "magnetic_order": "ferrimagnetic", "kind_of_order_is_decided_in_this_method": false}, "notes_on_the_results": {"notes": ["A run for this analysis departs from the ground state's: a moment differs by 2.13 μB. So one of the two isn't converged, or they are in different states. For that reason its figures, which follow, don't count as the crystal's values.", "Bader charges, in e, as each element's mean: Li +0.84, Ce +1.38 and Sn −2.22.", "The atoms' regions have mean volumes, in Å³, of: Li 3.9, Ce 25.7 and Sn 49.0.", "The remaining notes are on the crystal's structure and ground state.", "The magnetic order is undecided, since the lowest states are too close to rank with confidence.", "A further run with spin–orbit coupling ended with markedly other moments than the ground state's, which may or may not be the coupling's doing."]}, "run_times": {"this_property": ["Our DFT code, r²SCAN single point with Bader charges, with its SCF unconverged (24 atoms, 189 k-points, spin-polarised): 49 min on 16 vCPUs (AMD EPYC).", "Our DFT code, r²SCAN single point with Bader charges (24 atoms, 189 k-points, spin-polarised): 61 min on 32 vCPUs (AMD EPYC).", "Together these used 46 vCPU-hours."]}}